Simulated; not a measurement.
{"formula": "InAlMoO6", "space_group": "P4_2nm", "property": "band gap", "method": {"name": "HSE06, without phonons or spin–orbit coupling, but for the values that name the coupling", "program": "dft", "known_error": "In our tests on 25 oxides of early transition metals to which it gave 2 to 4 eV, HSE06 missed the measured gap, mostly an edge of absorption, by 0.4 eV on average, and was usually too wide."}, "values": {"band_gap_eV": 2.53, "gap_type": "direct", "valence_top_at": "Γ", "conduction_bottom_at": "Γ", "least_direct_gap_eV": 2.53, "band_gap_with_spin_orbit_eV": 2.53}, "structure": {"cell": {"a": 4.645, "c": 9.054}, "sites": [["In", "2a", 0, 0, 0], ["Al", "2a", 0, 0, 0.33], ["Mo", "2a", 0, 0, 0.6676], ["O", "4c", 0.1791, 0.1791, 0.4946], ["O", "4c", 0.2074, 0.2074, 0.1806], ["O", "4c", 0.2108, 0.2108, 0.8076]], "relaxed_in": "r²SCAN", "starting_structure": "a calculated one from the Alexandria database"}, "ground_state": {"method": "r²SCAN", "program": "dft", "energy_above_hull_meV_per_atom": 84, "band_gap_eV": 1.53, "magnetic_order": "none"}, "notes_on_the_results": {"notes": ["Spin–orbit coupling doesn't change the gap in r²SCAN on this structure, and so is taken not to change HSE06's."]}, "run_times": {"this_property": ["HSE06 single point with band energies (18 atoms, 75 k-points, bands at 2 k-points): 26 s on 16 vCPUs (AMD EPYC).", "r²SCAN+SOC single point with band energies (18 atoms, 75 k-points, with a search for the band edges over many further k-points): 28 s on 16 vCPUs (AMD EPYC).", "Together these used 14 vCPU-minutes.", "Of these, the runs added for a study of the band edges with spin–orbit coupling (methods run: r²SCAN+SOC) used 7.5 vCPU-minutes.", "A calculation may also rest on runs that weren't added for it."]}}